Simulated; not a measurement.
{"formula": "HgBeS2", "space_group": "Pna2_1", "property": "point defect", "of": {"defect": "interstitial S"}, "method": {"name": "HSE06 supercell at one k-point, with the atoms held where r²SCAN left them after a search in PBEsol, and corrected for its size", "program": "VASP 6.6.1, with our DFT code for the band gap and the permittivities, and pydefect 0.10.1 for the correction"}, "notes": ["Charges from +2 to −2 were calculated, in a supercell of 64 atoms whose images lie 11.8 Å apart. There, at one mean-value k-point, away from Γ, VASP relaxed 16 defect structures with PBEsol, and then, with r²SCAN, the best at each charge that the defect held. A relaxation stops, often at its first step in the second functional, once it is predicted to gain under 4 meV more in the first or 8 meV in the second, and that gain is counted. One that runs out of steps may have up to 50 meV left. The size correction (after Kumagai and Oba) uses a static permittivity of 12.7 to 13.5 by axis.", "VASP then ran HSE06 on four of the defect's structures and on the perfect cell, with the atoms held. Those are the states that were stable in r²SCAN or might become so, and the hybrid hasn't tested any other charge. The valence-band top is the perfect cell's highest level, moved by r²SCAN's step from its k-point to the true top, and the gap of 2.6 eV is HSE06's by our DFT code. These values leave out spin–orbit coupling, which hardly changes the ground state's gap.", "Only its likeliest places were calculated, so a lower one may have been missed. Only the nearest neighbours are listed, so longer bonds may be left out.", "The remaining notes are on the crystal's structure and ground state.", "The gap in r²SCAN is typically 20 to 30% too narrow, by our tests."], "caution": "Some of these results are doubtful; see the notes after them.", "structure": {"cell": {"a": 6.446, "b": 7.65, "c": 6.249}, "sites": [["Hg", "4a", 0.0867, 0.1249, 0], ["Be", "4a", 0.0701, 0.6254, 0.0065], ["S", "4a", 0.0507, 0.5936, 0.6683], ["S", "4a", 0.1122, 0.1553, 0.5956]], "relaxed_in": "r²SCAN", "starting_structure": "a calculated one from the Alexandria database"}, "values": {"host_band_gap_eV": 2.58, "stable_charges": [2, 0], "transition_levels": [{"charges": "+2/0", "above_valence_band_eV": 0.79, "below_conduction_band_eV": 1.78}]}, "ground_state": {"method": "r²SCAN", "program": "our DFT code", "energy_above_hull_meV_per_atom": 44, "magnetic_order": "none"}, "notes_on_the_results": {"notes": ["As the Fermi level rises through the gap, the defect's charge goes from +2 to 0. (+2/0) lies 0.79 eV above the valence-band top and 1.78 eV below the conduction-band bottom. It takes more than one electron at once (negative U), and there the charge +1 lies 0.10 eV higher. No negative state was found to be stable in the gap (though the crossing (0/−2) lies only 0.11 eV inside the conduction band).", "Counting from the valence-band top, the study from r²SCAN's energies, in the same gap, has (+2/+1) at 0.78 eV; (+1/0) at 0.80 eV.", "At a charge of 0, it has 1 S at 2.02 Å, and one S atom has moved 0.8 Å away from it. At a charge of +2, it has 2 S at 2.07 to 2.18 Å, and one Hg atom has moved 1.0 Å away from it.", "HSE06 often makes so wide a gap too narrow, by a few tenths of an eV or, in the widest, by over 2 eV, so levels may lie further from one edge or both than is given, and one just inside the true gap may be missed."], "on_the_method": {"known_error": "This sort of defect wasn't checked systematically, but donors' levels deeper than 0.1 eV were 0.3 eV from measured ones on average, and anion vacancies' 0.5 eV."}}, "run_times": {"this_property": ["Our DFT code, r²SCAN single point (16 atoms, 36 k-points): 13 s on 4 vCPUs (AMD EPYC).", "Our DFT code, HSE06 single point (16 atoms, 36 k-points): 59 s on 16 vCPUs (AMD EPYC).", "Our DFT code, r²SCAN single point with band energies (16 atoms, 64 k-points, bands at 4 k-points): 16 s on 4 vCPUs (AMD EPYC).", "Our DFT code, r²SCAN DFPT Γ-point phonons, permittivity and Born charges with their ground state (16 atoms, 54 k-points, further k-points of its own for the field's response): 54 s on 16 vCPUs (AMD EPYC).", "pydefect, finite-size charge corrections, 27 runs: 1 to 3 s each on 4 vCPUs, summing to 59 s.", "Its runs, timed or not, include those on the perfect crystal, and the semilocal search for the defect's structures."]}}